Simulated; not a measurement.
{"title": "Ga in place of Si, by its depth in Si(001)-2×1, strained by +3.0% in its plane", "sort": "surface segregation", "process": "epitaxy on Si from the vapour, or its doping, pretreatment or contamination", "equation": "Ga (deep) + Si (shallow) → Ga (shallow) + Si (deep)", "surface": "Si(001)-2×1, strained by +3.0% in its plane: rows of dimers, eight to a cell. It is clean.", "series": [{"series": "surface segregation, as the dopant changes (crystal: Si; face: (001)-2×1; cover: none; strain: strained by +3.0% in its plane)", "what_changes": "the dopant", "here": "Ga"}, {"series": "surface segregation, as the strain changes (dopant: Ga; crystal: Si; face: (001)-2×1; cover: none)", "what_changes": "the strain", "here": "strained by +3.0% in its plane"}, {"series": "surface segregation, as the cover changes (dopant: Ga; crystal: Si; face: (001)-2×1; strain: strained by +3.0% in its plane)", "what_changes": "the cover", "here": "none"}], "method": {"slab": "The slab has 14 atomic layers, and was built, before its strain, at the bulk's r²SCAN+rVV10 lattice constants. Its lowest two layers are held, as is the underside's ending of H. The top's reconstruction and cover were chosen, and weren't tested against others. The dopant was relaxed from the lattice's sites. No other form, such as an interstitial, was searched for. For this record DFT relaxed all but the 64 held atoms of the slab's 256 (GaSi₂₂₃H₃₂), in a periodic cell of 15.84 by 15.84 Å at 90° (2.51 nm²) that is 30 Å high.", "dft": "Plane-wave PAW DFT in our DFT code, with a cutoff of 510 eV (around which the plane waves fade out), the single k-point (0.25, 0.25), Gaussian smearing of 0.02 eV and a dipole correction. Structures were converged on r²SCAN+rVV10's own forces, to 0.03 eV/Å unless a doubt says otherwise, by our optimiser, in which a learned potential only chooses the next point. Each energy is then a single point with a search for lower electronic states, magnetic ones included. The values in HSE06-D3(BJ), rev-vdW-DF2 and RPBE are such single points on r²SCAN+rVV10's structures, and not those methods' own minima or saddles. RPBE has no dispersion term, so can put a state that dispersion binds, as it does a large adsorbed molecule, far too high.", "search": "Each slab was relaxed by DFT from the built lattice, with no search for rebuilt forms, so a lower form may exist.", "warnings": "The optimiser's points go through the program's interface for dynamics, which can warn of a trajectory's energy whenever the search jumps to an unrelated structure. A real change of electronic state at a given structure shows against its single point, and is then listed as a doubt."}, "known_errors": ["This sort of step missed our check against measurements. Against 6 measured segregation enthalpies on Si(001) and Ge(001), r²SCAN+rVV10 was off by 0.29 eV on average (53% of their mean size), and too low in 4. On the same structures the error was 0.30 eV (53%) in HSE06-D3(BJ), 0.26 eV (47%) in rev-vdW-DF2, 0.28 eV (51%) in RPBE. Of 9 differences over 0.3 eV between those cases, r²SCAN+rVV10 had the right sign in 8, and was off by 0.39 eV (72%) on average. The references are all one laboratory's, from growth that may not have reached equilibrium, and no compound was checked.", "On our structures, mostly of non-metals, VASP's single points repeated 133 of r²SCAN+rVV10's barriers to 0.008 eV on average (1% of their mean size), and 159 reaction energies to 0.012 eV (1%). A finer k-mesh moved such values by under 0.01 eV on average (under 1%), and by 0.17 eV at most.", "Segregation energies can depend more on the k-mesh than that average, where the dopant gives a carrier. A dopant can also give its carrier to the surface's own states, and its energy then needn't have levelled off by the deep reference's layer.", "Energies are electronic ones, extrapolated to no smearing, with no zero-point, thermal or entropy terms and no spin–orbit coupling. They hold for this slab and coverage, and the slab's size wasn't varied for this case."], "doubts": ["Some of these results are doubtful; see the notes after them."], "values": [{"quantity": "segregation energy to the top atomic layer", "definition": "The neutral slab's energy with the Ga atom there, less that with it in the ninth atomic layer, so it's negative where the shallower site is favoured. There is one Ga atom to 251 Å² of the face, so neither state is the dilute bulk's.", "eV": {"r²SCAN+rVV10": -1.24, "HSE06-D3(BJ)": -1.37, "rev-vdW-DF2": -1.18, "RPBE": -1.29}, "agreement": "The slab's 3 methods with dispersion agree on the sign, and span 0.19 eV, or 15% of r²SCAN+rVV10's value. RPBE, without dispersion, has the same sign as r²SCAN+rVV10."}, {"quantity": "segregation energy to the second atomic layer", "definition": "As for the value before, at this site.", "eV": {"r²SCAN+rVV10": -0.7, "HSE06-D3(BJ)": -0.83, "rev-vdW-DF2": -0.61, "RPBE": -0.62}, "agreement": "The slab's 3 methods with dispersion agree on the sign, and span 0.22 eV, or 31% of r²SCAN+rVV10's value. RPBE, without dispersion, has the same sign as r²SCAN+rVV10."}, {"quantity": "segregation energy to the third atomic layer (between the dimer rows)", "definition": "As for the value before, at this site.", "eV": {"r²SCAN+rVV10": -0.55, "HSE06-D3(BJ)": -0.64, "rev-vdW-DF2": -0.46, "RPBE": -0.47}, "agreement": "The slab's 3 methods with dispersion agree on the sign, and span 0.18 eV, or 33% of r²SCAN+rVV10's value. RPBE, without dispersion, has the same sign as r²SCAN+rVV10."}, {"quantity": "segregation energy to the third atomic layer (under a dimer row)", "definition": "As for the value before, at this site.", "eV": {"r²SCAN+rVV10": -0.62, "HSE06-D3(BJ)": -0.64, "rev-vdW-DF2": -0.64, "RPBE": -0.67}, "agreement": "The slab's 3 methods with dispersion agree on the sign, and span 0.02 eV, or 3% of r²SCAN+rVV10's value. RPBE, without dispersion, has the same sign as r²SCAN+rVV10."}, {"quantity": "segregation energy to the fourth atomic layer (between the dimer rows)", "definition": "As for the value before, at this site.", "eV": {"r²SCAN+rVV10": -0.38, "HSE06-D3(BJ)": -0.45, "rev-vdW-DF2": -0.29, "RPBE": -0.31}, "agreement": "The slab's 3 methods with dispersion agree on the sign, and span 0.16 eV, or 42% of r²SCAN+rVV10's value. RPBE, without dispersion, has the same sign as r²SCAN+rVV10."}, {"quantity": "segregation energy to the fourth atomic layer (under a dimer row)", "definition": "As for the value before, at this site.", "eV": {"r²SCAN+rVV10": -1.05, "HSE06-D3(BJ)": -1.0}}, {"quantity": "segregation energy to the sixth atomic layer", "definition": "As for the value before, at this site.", "eV": {"r²SCAN+rVV10": -0.15, "HSE06-D3(BJ)": -0.18, "rev-vdW-DF2": -0.01, "RPBE": -0.02}, "agreement": "The slab's 3 methods with dispersion agree on the sign, and span 0.17 eV, or 113% of r²SCAN+rVV10's value."}], "notes": ["HSE06-D3(BJ)'s values are less sure, since the program warned of the state “Ga in the top atomic layer”, the state “Ga in the second atomic layer”, the state “Ga in the third atomic layer (between the dimer rows)”, the state “Ga in the third atomic layer (under a dimer row)”, the state “Ga in the fourth atomic layer (between the dimer rows)”, the state “Ga in the fourth atomic layer (under a dimer row)” and the state “Ga in the sixth atomic layer” (dispersion reference change, gap may close).", "rev-vdW-DF2's values are less sure, since the program warned of the state “Ga in the sixth atomic layer” (unconfirmed state)."], "states": {"about": "All of these are r²SCAN+rVV10's, unless a key names another method. An atom's number is its place in the cell, and a bonded neighbour is any atom within about 1.3 times the sum of the covalent radii, which at a saddle can be a mere contact. Bader's charges are left out where their basins were doubtful, and on a slab with covalent bonds between like atoms, where their signs can mislead. Löwdin's are on another scale, and are too positive by the electrons that their orbitals miss, as their mean shows. Atoms' moments are Hirshfeld's. A slab's gap and edges are those of the whole thin slab at its k-points, surface states and underside included, so they aren't the material's own. Those points omit Γ, so they can overstate even the slab's gap, and serve only to compare states. The dipole is the whole cell's, and is positive where its positive end is on top.", "each": [{"state": "Ga in the top atomic layer", "formula": "GaSi₂₂₃H₃₂", "forms_relaxed_by_dft": 2, "bonded_neighbours_Å": {"Ga11": "Si23 2.40, Si27 2.40, Si12 2.40"}, "loewdin_charges_e": {"Ga11": 0.07, "mean of all atoms": 0.04}, "moments_muB": {"cell": 1.0, "Si12": 0.53, "Si1": 0.46, "Si2": -0.32}, "gap_eV": {"r²SCAN+rVV10": 0.39, "HSE06-D3(BJ)": 0.59}, "band_edges_from_the_vacuum_eV": {"r²SCAN+rVV10": {"highest_filled": -5.01, "lowest_empty": -4.63}, "HSE06-D3(BJ)": {"highest_filled": -5.07, "lowest_empty": -4.48}}, "dipole_e_Å": -0.16, "positions_Å": "Ga11 8.90 7.92 23.78; Si12 11.29 7.92 24.01; Si23 7.97 5.88 22.92; Si27 7.96 9.95 22.92"}, {"state": "Ga in the second atomic layer", "formula": "GaSi₂₂₃H₃₂", "forms_relaxed_by_dft": 4, "bonded_neighbours_Å": {"Ga23": "Si7 2.33, Si11 2.36, Si38 2.41, Si39 2.64"}, "loewdin_charges_e": {"Ga23": -0.19, "mean of all atoms": 0.04}, "moments_muB": {"cell": 1.0, "Si13": -0.43, "Si8": 0.41, "Si15": 0.41, "Si16": -0.35}, "gap_eV": {"r²SCAN+rVV10": 0.34, "HSE06-D3(BJ)": 0.6}, "band_edges_from_the_vacuum_eV": {"r²SCAN+rVV10": {"highest_filled": -4.96, "lowest_empty": -4.62}, "HSE06-D3(BJ)": {"highest_filled": -5.07, "lowest_empty": -4.47}}, "dipole_e_Å": -0.14, "positions_Å": "Si7 8.91 4.03 23.64; Si11 9.01 7.94 23.67; Ga23 7.80 6.00 23.09; Si38 5.83 5.95 21.70; Si39 9.92 5.86 21.53"}, {"state": "Ga in the third atomic layer (between the dimer rows)", "formula": "GaSi₂₂₃H₃₂", "forms_relaxed_by_dft": 2, "bonded_neighbours_Å": {"Ga38": "Si23 2.43, Si58 2.43, Si22 2.43, Si54 2.43"}, "loewdin_charges_e": {"Ga38": -0.22, "mean of all atoms": 0.04}, "moments_muB": {"cell": 1.0, "Si7": -0.45, "Si2": 0.43, "Si10": 0.42, "Si8": 0.3}, "gap_eV": {"r²SCAN+rVV10": 0.18, "HSE06-D3(BJ)": 0.31}, "band_edges_from_the_vacuum_eV": {"r²SCAN+rVV10": {"highest_filled": -4.89, "lowest_empty": -4.71}, "HSE06-D3(BJ)": {"highest_filled": -4.92, "lowest_empty": -4.61}}, "dipole_e_Å": -0.01, "positions_Å": "Si22 3.86 5.97 22.96; Si23 8.03 5.94 22.97; Ga38 5.95 5.94 21.72; Si54 5.93 3.95 20.33; Si58 5.96 7.94 20.33"}, {"state": "Ga in the third atomic layer (under a dimer row)", "formula": "GaSi₂₂₃H₃₂", "forms_relaxed_by_dft": 2, "bonded_neighbours_Å": {"Ga39": "Si55 2.38, Si59 2.50, Si24 2.54, Si23 2.62, Si7 2.86"}, "loewdin_charges_e": {"Ga39": -0.11, "mean of all atoms": 0.04}, "moments_muB": {"cell": 1.0, "Si13": 0.43, "Si14": -0.33, "Si3": 0.15, "Si8": 0.15}, "gap_eV": {"r²SCAN+rVV10": 0.24, "HSE06-D3(BJ)": 0.36}, "band_edges_from_the_vacuum_eV": {"r²SCAN+rVV10": {"highest_filled": -4.89, "lowest_empty": -4.65}, "HSE06-D3(BJ)": {"highest_filled": -4.86, "lowest_empty": -4.5}}, "dipole_e_Å": -0.19, "positions_Å": "Si7 8.84 4.10 23.58; Si23 7.81 6.06 23.05; Si24 11.92 6.13 23.01; Ga39 9.90 5.75 21.50; Si55 9.87 3.87 20.04; Si59 9.90 7.89 20.21"}, {"state": "Ga in the fourth atomic layer (between the dimer rows)", "formula": "GaSi₂₂₃H₃₂", "forms_relaxed_by_dft": 2, "bonded_neighbours_Å": {"Ga58": "Si75 2.42, Si74 2.43, Si42 2.44, Si38 2.44"}, "loewdin_charges_e": {"Ga58": -0.23, "mean of all atoms": 0.04}, "moments_muB": {"cell": 1.0, "Si10": -0.46, "Si7": 0.41, "Si15": 0.41, "Si9": 0.31}, "gap_eV": {"r²SCAN+rVV10": 0.19, "HSE06-D3(BJ)": 0.31}, "band_edges_from_the_vacuum_eV": {"r²SCAN+rVV10": {"highest_filled": -4.89, "lowest_empty": -4.7}, "HSE06-D3(BJ)": {"highest_filled": -4.92, "lowest_empty": -4.62}}, "dipole_e_Å": 0.07, "positions_Å": "Si38 5.93 5.91 21.71; Si42 5.93 9.93 21.71; Ga58 5.96 7.92 20.34; Si74 4.00 7.92 18.89; Si75 7.90 7.92 18.89"}, {"state": "Ga in the fourth atomic layer (under a dimer row)", "formula": "GaSi₂₂₃H₃₂", "forms_relaxed_by_dft": 2, "bonded_neighbours_Å": {"Ga59": "Si76 2.45, Si12 2.49, Si75 2.51, Si43 3.01, Si39 3.01"}, "loewdin_charges_e": {"Ga59": -0.11, "mean of all atoms": 0.04}, "moments_muB": {"cell": 1.0, "Si2": 0.15, "Si5": 0.15, "Si13": 0.15, "Si10": 0.15}, "gap_eV": {"r²SCAN+rVV10": 0.3, "HSE06-D3(BJ)": 0.44}, "band_edges_from_the_vacuum_eV": {"r²SCAN+rVV10": {"highest_filled": -4.85, "lowest_empty": -4.55}, "HSE06-D3(BJ)": {"highest_filled": -4.8, "lowest_empty": -4.36}}, "dipole_e_Å": -0.25, "positions_Å": "Si12 10.55 7.92 22.92; Si39 9.80 5.22 21.80; Si43 9.81 10.62 21.80; Ga59 10.00 7.92 20.49; Si75 7.90 7.92 19.12; Si76 11.93 7.92 18.99"}, {"state": "Ga in the sixth atomic layer", "formula": "GaSi₂₂₃H₃₂", "forms_relaxed_by_dft": 2, "bonded_neighbours_Å": {"Ga87": "Si102 2.40, Si71 2.41, Si103 2.42, Si75 2.42"}, "loewdin_charges_e": {"Ga87": -0.24, "mean of all atoms": 0.04}, "moments_muB": {"cell": 1.0, "Si4": 0.43, "Si5": -0.42, "Si15": 0.39, "Si7": 0.38}, "gap_eV": {"r²SCAN+rVV10": 0.17, "HSE06-D3(BJ)": 0.34}, "band_edges_from_the_vacuum_eV": {"r²SCAN+rVV10": {"highest_filled": -4.9, "lowest_empty": -4.73}, "HSE06-D3(BJ)": {"highest_filled": -4.98, "lowest_empty": -4.63}}, "dipole_e_Å": 0.2, "positions_Å": "Si71 7.85 3.93 18.92; Si75 7.88 7.96 18.91; Ga87 7.89 5.93 17.58; Si102 5.92 5.94 16.20; Si103 9.92 5.94 16.28"}, {"state": "Ga in the ninth atomic layer", "formula": "GaSi₂₂₃H₃₂", "forms_relaxed_by_dft": 2, "bonded_neighbours_Å": {"Ga139": "Si151 2.41, Si123 2.41, Si155 2.41, Si122 2.41"}, "loewdin_charges_e": {"Ga139": -0.24, "mean of all atoms": 0.04}, "moments_muB": {"cell": -0.61, "Si7": 0.46, "Si13": -0.43, "Si14": 0.33, "Si8": -0.31}, "gap_eV": {"r²SCAN+rVV10": 0.02, "HSE06-D3(BJ)": 0.07}, "dipole_e_Å": 0.04, "positions_Å": "Si122 5.91 7.92 14.89; Si123 9.92 7.92 14.95; Ga139 7.94 7.92 13.59; Si151 7.92 5.91 12.25; Si155 7.92 9.92 12.25"}]}, "notes_on_the_results": {"doubts": ["In at least one state a bare dimer is flat, with opposed spins, where the clean face's are buckled. ", "As DFT relaxed the state “Ga in the third atomic layer (under a dimer row)”, Si7–Ga39 formed.", "As DFT relaxed the state “Ga in the fourth atomic layer (under a dimer row)”, Si8–Si39, Si12–Ga59 and Si16–Si43 formed.", "The slab is bonded otherwise in the state “Ga in the third atomic layer (under a dimer row)” than in “Ga in the ninth atomic layer” (Si7–Ga39 formed), so the energy between them includes that rebuilding.", "The slab is bonded otherwise in the state “Ga in the fourth atomic layer (under a dimer row)” than in “Ga in the ninth atomic layer” (Si7–Si39, Si8–Si39, Si12–Ga59 and Si15–Si43 formed), so the energy between them includes that rebuilding.", "In the deep reference an unpaired carrier is trapped on Si7, 11.1 Å from the dopant. So that is no neutral dopant in the bulk, and each value depends on the reference's depth, through the two charges' attraction.", "The single point of the state “Ga in the top atomic layer” has a force of 0.38 eV/Å, where the run that made its structure had 0.02.", "The program warned of the electronic state or energy of the state “Ga in the second atomic layer” (unconfirmed state).", "The single point of the state “Ga in the third atomic layer (between the dimer rows)” has a force of 0.36 eV/Å, where the run that made its structure had 0.02.", "The single point of the state “Ga in the fourth atomic layer (between the dimer rows)” has a force of 0.36 eV/Å, where the run that made its structure had 0.03.", "The single point of the state “Ga in the ninth atomic layer” has a force of 0.37 eV/Å, where the run that made its structure had 0.02."]}, "run_times": ["a run of our DFT code that needed more memory, 18 runs (256 atoms): 1,483 to 7,572 s each on 16 vCPUs (AMD EPYC, Intel Xeon).", "r²SCAN+rVV10 relaxation in our DFT code, with the learned potential PET-MAD choosing the steps, 18 runs (256 atoms): 1,013 to 11,841 s each on 32 vCPUs (AMD EPYC, Intel Xeon).", "r²SCAN+rVV10 single point in our DFT code, with a search for lower electronic states, 23 runs (256 atoms): 678 to 6,031 s each on 16 vCPUs (AMD EPYC, AMD EPYC 9755, Intel Xeon, Intel Xeon 6975P-C, Intel Xeon Platinum 8488C).", "r²SCAN+rVV10 relaxation in our DFT code, with the learned potential PET-MAD choosing the steps, 5 runs (256 atoms): 510 to 1,162 s each on 16 vCPUs (AMD EPYC, Intel Xeon).", "rev-vdW-DF2 single point in our DFT code, with a search for lower electronic states, 8 runs (256 atoms): 468 to 1,612 s each on 16 vCPUs (AMD EPYC, Intel Xeon).", "RPBE single point in our DFT code, with a search for lower electronic states, 8 runs (256 atoms): 392 to 1,589 s each on 16 vCPUs (AMD EPYC, Intel Xeon).", "HSE06-D3(BJ) single point in our DFT code, with a search for lower electronic states, 8 runs (256 atoms): 40 to 69 s each on one H100."]}